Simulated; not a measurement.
{"formula": "Rb5TlI6", "space_group": "C2/m", "property": "band gap", "method": {"name": "HSE06, without phonons or spin–orbit coupling, but for the values that name the coupling", "program": "dft", "known_error": "In our tests on ten halides of Tl or Pb, HSE06 without spin–orbit coupling missed the measured gap by 0.3 eV on average, either way."}, "notes": ["The change that spin–orbit coupling makes to the gap is from HSE06 made self-consistent with it.", "In our tests on five halides of Tl or Pb, HSE06's gap with the coupling was 0.4 to 1.0 eV narrower than the measured one.", "Coordinates of k are in the reciprocal axes of the conventional cell."], "values": {"band_gap_eV": 4.72, "gap_type": "direct", "valence_top_at": "zone-boundary point k = (0, 0, 0.5)", "conduction_bottom_at": "zone-boundary point k = (0, 0, 0.5)", "least_direct_gap_eV": 4.72, "band_gap_with_spin_orbit_eV": 4.25, "gap_type_with_spin_orbit": "indirect, but nearly direct", "least_direct_gap_with_spin_orbit_eV": 4.26}, "structure": {"cell": {"a": 8.87, "b": 15.367, "c": 8.872, "beta": 109.48}, "sites": [["Rb", "2a", 0, 0, 0], ["Rb", "4g", 0, 0.3317, 0], ["Rb", "4h", 0, 0.1662, 0.5], ["Tl", "2d", 0, 0.5, 0.5], ["I", "4i", 0.2563, 0, 0.7465], ["I", "8j", 0.2448, 0.3368, 0.7454]], "relaxed_in": "r²SCAN+rVV10", "starting_structure": "a calculated one from the Alexandria database"}, "ground_state": {"method": "r²SCAN+rVV10", "program": "dft", "energy_above_hull_meV_per_atom": 6, "band_gap_eV": 4.3, "band_gap_with_spin_orbit_eV": 3.8, "magnetic_order": "none"}, "run_times": {"this_property": ["HSE06 single point with band energies, 2 runs (12 atoms): 14 s (8 k-points, bands at 2 k-points) and 43 s (12 k-points, bands at 5 k-points) on 16 vCPUs.", "HSE06+SOC single point with band energies (12 atoms, 8 k-points, bands at 2 k-points): 52 s on 32 vCPUs (AMD EPYC).", "Together these used 43 vCPU-minutes."]}}